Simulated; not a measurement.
{"formula": "ScAuGaAl", "space_group": "Pmmm", "property": "optical response and colour of a metal", "method": {"name": "r²SCAN", "program": "dft", "known_error": "In our tests on 21 metals, its reflectance near 633 nm missed the measured one by 4 percentage points in the median, but by 19 to 28 in copper, TiN and AuAl₂, and in an earlier test by 38 in VN."}, "notes": ["The spectrum is that of independent particles, without local fields or spin–orbit coupling. The free electrons' damping isn't calculated, but taken as 0.1 eV. The transitions between bands are smeared by 0.1 eV, and their lifetimes, which would smooth peaks and dips, are left out.", "A reflectance is a flat surface's at normal incidence, and the colour is that of its mirror reflection in daylight. They and ε are means over polarisations. The film is free-standing and has that mean ε, and the sunlight is AM1.5G. The sphere is far smaller than the wavelength, and a value for a range is a mean over photon energy.", "r²SCAN puts the filled d bands of Au too high, so any transitions from them begin too low, in a true metal by some tenths of an eV.", "The lowest plasmon is taken as the first energy at which ε₁ rises through zero with an ε₂ under 2, or under 5 if that zero is sharp. The strongest peak of energy loss can lie far higher. Over 8 eV ε₁ often grazes zero, so the plasmon can be many eV wide, and another zero could have counted. Its energy hasn't been tested against measurement."], "values": {"unscreened_plasma_energy_of_free_electrons_eV": 6.09, "least_unscreened_plasma_energy_over_polarisations_eV": 5.94, "polarisation_of_plasmon_and_onset": "none, as they are those of the mean ε", "lowest_plasmon_eV": 14.74, "interband_onset_eV": null, "reflectance_percent": {"450 nm": 57, "550 nm": 57, "633 nm": 58, "650 nm": 59}, "permittivity_at_633_nm": {"ε1": -4.5, "ε2": 20}, "interband_ε2": {"0.5 eV": 27, "0.75 eV": 34, "1 eV": 37, "1.25 eV": 24, "1.5 eV": 21, "2 eV": 19, "3 eV": 13, "5 eV": 9.6}, "plasmonic_quality_−ε1/ε2_at_633_nm": 0.22, "colour_CIELAB": {"L*": 80, "a*": 1, "b*": 0, "C*": 1}, "sunlight_absorbed_by_an_opaque_piece_percent": 37, "daylight_through_a_10_nm_film_percent": 22, "width_of_hyperbolic_range_eV": 0.0, "absorption_of_a_small_sphere_in_water_um2_per_um3": {"400 to 700 nm": 15, "700 to 1350 nm": 5.4}, "mean_interband_ε2_from_800_to_2500_nm": 30}, "structure": {"cell": {"a": 4.006, "b": 4.098, "c": 4.196}, "sites": [["Sc", "1a", 0, 0, 0], ["Au", "1d", 0.5, 0, 0.5], ["Ga", "1f", 0.5, 0.5, 0], ["Al", "1g", 0, 0.5, 0.5]], "relaxed_in": "r²SCAN", "starting_structure": "a calculated one from the Alexandria database"}, "ground_state": {"method": "r²SCAN", "program": "dft", "energy_above_hull_meV_per_atom": 106, "magnetic_order": "none"}, "notes_on_the_results": {"notes": ["The free electrons' plasma energy is 6.09 eV (6.0 along a, 5.9 along b and 6.3 along c). With the transitions between bands, the lowest plasmon lies at 14.74 eV, where the mean ε₁ rises through zero and ε₂, with the free electrons' part, is 0.65.", "Up to 8 eV, the mean ε₂ of the transitions between bands has a local peak of 41 at 0.9 eV. It is already over 1 at 0.3 eV, the lowest energy that is looked at, so no onset is given. A clear window, in which it stays under 1 just above the plasmon, is looked for only where the plasmon lies under 5 eV.", "At 633 nm, by axis, ε is −9.9 + 22i along a, 1.4 + 17i along b and −5.1 + 22i along c. Depending on the polarisation, it reflects 65% along a, 50% along b and 60% along c, a contrast of 15 points.", "The absorption of a small sphere of it in water has no strong, clear peak between 0.5 and 5 eV, but rises to 57 μm² per μm³ by 5 eV. The sphere's plasmon needs ε₁ near −3.5 and a small ε₂.", "From 1.59 eV to 2.75 eV, ε₁ is negative for one polarisation and positive for another, and that is the widest of several such stretches. But to count as hyperbolic it has to be larger in size than ε₂ in both, and no such range is 0.05 eV wide. Within that stretch it comes nearest at 2.24 eV, where ε is −7.7 + 18i along a, 3.4 + 17i along b and −5.2 + 23i along c."]}, "run_times": {"this_property": ["r²SCAN single point with independent-particle optics (4 atoms, 896 k-points, 448-point k-mesh for the optics, 52 bands, k·p interpolation between the k-points): 45 s on 4 vCPUs (AMD EPYC)."]}}